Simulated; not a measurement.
{"formula": "La2Rh3As", "space_group": "R-3m", "property": "relaxed structure and formation energy", "method": {"name": "r²SCAN", "program": "dft", "known_error": "On alloys and other crystals with few anions or none in our tests, it missed measured formation enthalpies by 0.05 eV per atom and volumes by 1.5% on average. Its competing phases and elements may have used any of our builds. Put on one zero, their energies agreed within 0.13 meV per atom in nine of ten, but about one magnetic run in fifty ended in another state."}, "notes": ["A learned potential took the relaxation's first steps, and DFT finished it. No distortion of lower symmetry was looked for, except any that an order of spins or orbitals brings, so the crystal may be unstable against one.", "The hull is built from a list of measured and predicted phases of these elements, in the same method. Most of those were relaxed by a learned potential and then loosely by DFT, which in a few left the potential's cell as it was.", "In our tests the cohesive energies of 22 transition metals missed by 0.4 eV per atom on average, and a compound carries its elements' errors in proportion.", "The states at the Fermi level are averaged over about 0.1 eV.", "The formation energy is relative to double hcp La, fcc Rh and black As (not its usual form).", "Our list of phases has no other structure of this formula, so none was compared."], "structure": {"cell": {"a": 5.692, "c": 12.11}, "sites": [["La", "6c", 0, 0, 0.3726], ["Rh", "9d", 0.5, 0, 0.5], ["As", "3a", 0, 0, 0]], "relaxed_in": "r²SCAN", "before_relaxation": {"source": "a calculated one from the Alexandria database", "space_group": "R-3m", "cell": {"a": 5.716, "c": 12.202}, "sites": [["La", "6c", 0, 0, 0.3736], ["Rh", "9d", 0.5, 0, 0.5], ["As", "3a", 0, 0, 0]]}}, "values": {"formation_energy_eV_per_atom": -0.905, "energy_above_hull_meV_per_atom": 103, "cohesive_energy_eV_per_atom": 5.41, "band_gap_eV": 0.0, "states_at_fermi_level_per_eV_per_atom": 0.65, "unenhanced_sommerfeld_coefficient_mJ_per_K2_per_mol_of_atoms": 1.52, "density_g_per_cm3": 9.7, "volume_Å3_per_atom": 18.88, "magnetic_order": "none", "dimensions_of_bonding": 3, "is_polar": false, "nearest_neighbours_Å": {"Rh–As": 2.6, "La–Rh": 2.99}, "neighbours": {"La": "9 Rh (3 at 2.99 and 6 at 3.24 Å), 4 La (1 at 3.09 and 3 at 3.42 Å) and 3 As at 3.32 Å", "Rh": "2 As at 2.60 Å, 4 Rh at 2.85 Å and 6 La (2 at 2.99 and 4 at 3.24 Å)", "As": "6 Rh at 2.60 Å and 6 La at 3.32 Å [AsRh₆La₆ icosahedron]"}, "lowest_mixture_of_other_formulas": [{"formula": "LaRh2", "space_group": "Fd-3m", "share_of_atoms": 0.5, "formation_energy_eV_per_atom": -0.731, "structure_is_from": "the Materials Project"}, {"formula": "LaRhAs", "space_group": "I4_1md", "share_of_atoms": 0.5, "formation_energy_eV_per_atom": -1.285, "structure_is_from": "the Materials Project"}], "energy_above_that_mixture_meV_per_atom": 103}, "notes_on_the_results": {"notes": ["Through its 3 As, La shares edges with 3 La, and corners with 9 La (La–As–La 118 to 180°). That count leaves out Rh.", "No lower state came from starting with parallel or opposed spins."]}, "run_times": {"relaxation_and_ground_state": ["The learned potential PET-MAD, first guess at the structure, which DFT may not use (6 atoms): 12 s on 4 vCPUs (AMD EPYC).", "r²SCAN single point, 10 runs: from 7 s (6 atoms, 7×7×7 k-mesh, light settings) to 22 s (6 atoms, 7×7×7 k-mesh, spin-polarised, light settings) on 4 vCPUs (AMD EPYC), summing to 2.0 min.", "r²SCAN single point, 3 runs (12 atoms, spin-polarised, light settings): from 11 s to 15 s (both of those: 200 k-points) on 16 vCPUs (AMD EPYC), summing to 38 s.", "r²SCAN relaxation (6 atoms, 7×7×7 k-mesh, 7 steps): 20 s on 4 vCPUs (AMD EPYC).", "r²SCAN single point with band energies (6 atoms, 500 k-points, bands at 247 k-points): 21 s on 4 vCPUs (AMD EPYC).", "Together these used 22 vCPU-minutes."]}}